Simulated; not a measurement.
{"material": "amorphous SiO₂/largely crystalline HfO₂ with an oxide layer of 75% Ge and 25% Y", "family": "dipole layers between amorphous silica and largely crystalline hafnia", "design": {"dopant": "Ge", "codopant": "Y", "share": 25}, "added_cations_1e14_per_cm2": {"Ge": 5.44, "Y": 1.81}, "method": "Learned potentials made this structure. NEP89 quenched the two films, and PET-MAD relaxed them, and then, with every mass set to 25 u, melted the middle of the stack at 5000 K, held it at 3200 K for 4.5 ps, cooled it to 1400 K in 9 ps and then to 100 K, and relaxed it. r²SCAN at 500 eV (PAW, Γ point, dipole correction) then relaxed it for up to 12 steps, towards 0.12 eV/Å. Atoms tagged 0 stayed where the potentials put them, and those tagged 2 moved as one body. The undoped stacks' and crystalline oxides' values were calculated beforehand in the DFT code, with the same PAW files. A threshold shift is the vacuum step of a blank, which is the same stack with a layer of HfO₂, less this stack's.", "check_against_measurements": "This method missed its check: for six elements, differences between mean shifts were 0.32 V off, where 0.25 was allowed and predicting no change gives 0.44. That supports a large change's direction, and not its size. The other quantities are unchecked. No measured shift was compared for Ge. Measured with Y alone, in other stacks: −0.14 V for 0.1 nm of its oxide, and −0.22 V for 0.7 nm (Zheng et al., IEEE Transactions on Electron Devices, 2022).", "limits": "There is no silicon channel, gate metal or fixed charge, and the layer was put at the interface by hand. The potentials have no explicit long-range electrostatics. PET-MAD's energies favour large dipoles more than r²SCAN's do, so it probably exaggerates differences between layers. The slab's free faces can set its gap. The melt's height is fixed by an assumed volume for each oxide, which the added thickness mostly repeats.", "note": "This is one small glass. Its step scatters from glass to glass by 0.6 to 1.2 V, depending on the layer, so only the mean of many is a prediction. A state's shares are as the DFT code divides it among the atoms, and another division would give other shares.", "zero_of_the_shifts": "The blank only adds HfO₂ to HfO₂, which should shift nothing, yet its vacuum step lies 0.26 ± 0.05 V from that of the stack with no layer, for an unknown cause. So the zero of these shifts is unsure by about that much, and those from the blank were mostly more negative than the measured ones. This layer's mean shift is negative from the blank and positive from the stack with no layer, so the calculation doesn't show which way it moves a threshold.", "threshold_shift_of_all_cells_V": {"mean": -0.084, "standard_error": 0.071, "cells": 126, "mean_from_the_stack_with_no_layer": 0.177}, "r2SCAN": {"vacuum_step_hafnia_less_silica_eV": -1.642, "slab_gap_eV": 4.214, "highest_filled_state_shares": {"O": 0.96, "Si": 0.04, "Hf": 0.0, "Ge": 0.0, "Y": 0.0}, "lowest_empty_state_shares": {"O": 0.54, "Si": 0.01, "Hf": 0.25, "Ge": 0.18, "Y": 0.02}, "threshold_shift_V": 0.29, "largest_force_left_eV_per_angstrom": 0.114, "dopants": {"Ge": {"effective_coordination_number": 4.1, "oxygen_bond_angstrom": 1.765, "share_of_its_oxygens_on_Si": 0.39, "share_of_its_oxygens_on_Hf": 0.43}, "Y": {"effective_coordination_number": 5.8, "oxygen_bond_angstrom": 2.285, "share_of_its_oxygens_on_Si": 0.0, "share_of_its_oxygens_on_Hf": 0.69}}, "Si_O_Si_bridges": 43, "oxygens_on_one_Si": 10, "O_O_bonds": 0}, "structure_from_the_learned_potentials": {"cell_angstrom": [10.5, 10.5, 29.0], "elements": "O O O O Si O O Si O Si O Si O O O O O Si Si O O Si Si Si O Si O O O Si O O O Si Si O O O Si O Si O O Si O Si O O Si O O O O O Si O O O O O O Si O Si Si O O O Si O O Si O O Hf O O O O O Hf O Hf Hf O O O Hf Hf O Hf Hf O O Hf Hf O O O O O O O O O Hf O O Hf Hf O O O O O O O Hf O O O Hf Hf Hf O Hf Hf O O O Hf O O O Hf O O O Hf O Hf O Hf O O Ge O O O O O O O O O Y O Y O Ge Ge O Ge Ge O O Ge", "tags": "11101010110011101010101001111111010100000111000000000001100111001111000111221212221211212222211111112212122121221211212111211122221221122111212211111111111111111111111", "positions_angstrom": [[2.93, 5.889, 11.378], [7.851, 8.163, 9.812], [0.862, 5.592, 13.075], [5.884, 2.443, 5.497], [1.222, 0.516, 10.541], [0.564, 1.267, 5.412], [6.566, 2.21, 12.013], [8.22, 1.629, 8.297], [8.95, 5.917, 9.103], [4.079, 5.434, 10.318], [4.979, 0.571, 7.262], [3.121, 4.092, 7.68], [7.128, 10.178, 11.409], [0.792, 9.699, 9.694], [7.299, 4.961, 12.234], [8.508, 2.124, 5.257], [9.414, 9.187, 11.764], [9.2, 8.319, 5.874], [1.433, 8.387, 9.023], [8.0, 7.351, 5.268], [5.63, 0.992, 9.803], [5.835, 0.018, 8.515], [7.909, 8.756, 11.35], [1.862, 1.843, 8.774], [3.276, 1.653, 5.628], [4.386, 7.866, 9.012], [8.146, 1.805, 9.924], [3.241, 4.957, 9.021], [0.563, 4.78, 10.597], [10.098, 6.049, 10.23], [9.379, 6.408, 11.627], [0.633, 7.171, 9.708], [7.012, 6.582, 7.545], [8.188, 6.22, 12.72], [3.934, 6.487, 6.167], [2.972, 8.408, 9.54], [9.583, 1.3, 7.494], [5.411, 6.386, 5.472], [4.66, 1.943, 6.447], [0.157, 7.94, 5.225], [6.974, 6.236, 5.944], [0.981, 0.202, 12.106], [2.714, 1.127, 10.032], [1.641, 4.983, 11.79], [1.915, 0.639, 7.683], [9.534, 1.0, 5.89], [1.792, 3.168, 7.812], [2.84, 7.321, 5.308], [8.152, 7.243, 8.505], [7.395, 0.229, 8.109], [2.162, 9.77, 5.422], [4.149, 7.168, 7.608], [7.429, 4.682, 5.626], [3.195, 5.057, 6.392], [1.643, 8.293, 5.805], [4.855, 4.126, 13.376], [4.967, 6.756, 10.031], [9.048, 9.944, 5.623], [7.467, 2.858, 7.539], [8.722, 5.902, 14.222], [5.057, 4.21, 10.677], [6.894, 1.178, 10.812], [4.41, 3.12, 7.536], [1.981, 0.748, 6.037], [3.345, 3.56, 13.518], [0.501, 1.769, 9.735], [5.482, 9.009, 8.837], [3.466, 1.952, 13.688], [7.337, 3.072, 5.931], [9.196, 7.953, 7.477], [1.437, 8.235, 7.402], [10.444, 9.681, 12.879], [3.5, 2.595, 16.43], [0.541, 5.879, 19.185], [2.244, 0.516, 23.347], [0.491, 6.915, 23.771], [0.695, 8.428, 13.574], [2.247, 9.763, 21.763], [4.013, 0.622, 20.021], [5.744, 9.77, 21.759], [9.243, 0.518, 23.345], [5.744, 7.244, 21.96], [9.225, 9.853, 19.693], [5.744, 0.52, 23.344], [1.667, 0.514, 15.272], [7.594, 0.507, 19.251], [5.744, 1.994, 21.954], [9.299, 4.795, 15.856], [7.495, 8.357, 22.243], [7.494, 4.475, 23.716], [5.744, 5.77, 23.348], [0.495, 3.103, 22.245], [3.995, 4.474, 23.72], [0.25, 0.666, 19.646], [7.507, 7.211, 18.54], [0.468, 2.142, 18.315], [5.861, 6.031, 18.087], [8.027, 3.402, 15.823], [2.833, 5.554, 17.465], [2.672, 4.364, 14.752], [0.494, 4.473, 23.716], [9.244, 7.238, 21.95], [0.547, 8.649, 20.055], [7.497, 6.917, 23.77], [7.499, 8.583, 20.182], [7.495, 3.107, 22.242], [2.244, 7.236, 21.957], [2.79, 7.196, 14.582], [3.993, 8.355, 22.247], [9.191, 4.548, 19.64], [7.494, 9.725, 23.718], [0.492, 9.722, 23.714], [7.618, 5.879, 19.944], [2.244, 1.986, 21.956], [5.685, 3.089, 18.208], [4.007, 8.597, 19.919], [3.992, 6.916, 23.775], [5.803, 4.546, 19.61], [9.245, 1.989, 21.956], [9.163, 8.434, 18.194], [3.99, 3.383, 20.122], [2.245, 4.823, 19.659], [3.993, 3.106, 22.245], [4.19, 7.238, 18.285], [7.106, 10.357, 16.109], [2.237, 9.822, 19.583], [2.244, 5.766, 23.349], [5.743, 4.522, 21.761], [3.993, 1.666, 23.771], [3.995, 9.724, 23.72], [3.94, 2.014, 18.547], [7.493, 1.667, 23.769], [9.242, 9.766, 21.76], [7.482, 3.433, 20.177], [5.807, 10.057, 19.681], [9.245, 4.516, 21.759], [0.494, 1.664, 23.774], [0.485, 3.421, 20.113], [0.308, 7.349, 17.718], [9.791, 1.017, 16.934], [9.244, 5.769, 23.342], [3.946, 5.898, 19.813], [0.495, 8.352, 22.242], [2.246, 4.515, 21.764], [7.392, 7.656, 12.455], [5.582, 9.74, 16.554], [0.598, 3.702, 16.399], [2.262, 8.207, 18.009], [9.2, 3.119, 18.265], [6.011, 8.62, 18.231], [0.433, 8.983, 16.34], [4.266, 10.454, 15.384], [2.249, 0.714, 18.092], [9.737, 0.005, 14.115], [8.928, 5.905, 17.569], [2.638, 8.904, 15.744], [2.337, 3.603, 12.244], [7.475, 1.853, 17.258], [4.598, 8.241, 16.418], [1.168, 6.833, 14.227], [2.334, 4.153, 16.476], [0.426, 6.418, 15.822], [6.002, 3.855, 12.096], [10.458, 0.025, 15.698], [2.213, 3.297, 18.304], [5.218, 0.496, 17.828], [3.228, 1.333, 15.254]]}, "structure_after_r2SCAN": {"cell_angstrom": [10.5, 10.5, 29.0], "elements": "O O O O Si O O Si O Si O Si O O O O O Si Si O O Si Si Si O Si O O O Si O O O Si Si O O O Si O Si O O Si O Si O O Si O O O O O Si O O O O O O Si O Si Si O O O Si O O Si O O Hf O O O O O Hf O Hf Hf O O O Hf Hf O Hf Hf O O Hf Hf O O O O O O O O O Hf O O Hf Hf O O O O O O O Hf O O O Hf Hf Hf O Hf Hf O O O Hf O O O Hf O O O Hf O Hf O Hf O O Ge O O O O O O O O O Y O Y O Ge Ge O Ge Ge O O Ge", "tags": "11101010110011101010101001111111010100000111000000000001100111001111000111221212221211212222211111112212122121221211212111211122221221122111212211111111111111111111111", "positions_angstrom": [[3.008, 5.808, 11.38], [7.869, 8.155, 9.823], [0.958, 5.477, 13.059], [5.884, 2.443, 5.497], [1.285, 0.5, 10.529], [0.564, 1.267, 5.412], [6.625, 2.206, 12.003], [8.22, 1.629, 8.297], [8.983, 5.926, 9.097], [4.149, 5.414, 10.288], [4.979, 0.571, 7.262], [3.121, 4.092, 7.68], [7.204, 10.166, 11.428], [0.823, 9.692, 9.687], [7.429, 4.946, 12.189], [8.508, 2.124, 5.257], [9.498, 9.169, 11.744], [9.2, 8.319, 5.874], [1.469, 8.384, 9.016], [8.0, 7.351, 5.268], [5.651, 0.95, 9.834], [5.835, 0.018, 8.515], [7.984, 8.743, 11.357], [1.862, 1.843, 8.774], [3.276, 1.653, 5.628], [4.409, 7.87, 9.003], [8.158, 1.802, 9.918], [3.264, 4.947, 9.021], [0.614, 4.745, 10.553], [10.159, 6.034, 10.202], [9.487, 6.411, 11.616], [0.707, 7.142, 9.69], [7.012, 6.582, 7.545], [8.301, 6.206, 12.707], [3.934, 6.487, 6.167], [3.009, 8.434, 9.534], [9.583, 1.3, 7.494], [5.411, 6.386, 5.472], [4.66, 1.943, 6.447], [0.157, 7.94, 5.225], [6.974, 6.236, 5.944], [1.098, 0.159, 12.09], [2.752, 1.146, 10.004], [1.708, 4.897, 11.74], [1.915, 0.639, 7.683], [9.534, 1.0, 5.89], [1.792, 3.168, 7.812], [2.84, 7.321, 5.308], [8.152, 7.243, 8.505], [7.395, 0.229, 8.109], [2.162, 9.77, 5.422], [4.149, 7.168, 7.608], [7.429, 4.682, 5.626], [3.195, 5.057, 6.392], [1.643, 8.293, 5.805], [4.936, 4.172, 13.231], [4.994, 6.765, 10.021], [9.048, 9.944, 5.623], [7.467, 2.858, 7.539], [8.848, 5.876, 14.2], [5.196, 4.22, 10.567], [6.934, 1.15, 10.818], [4.41, 3.12, 7.536], [1.981, 0.748, 6.037], [3.478, 3.494, 13.39], [0.519, 1.748, 9.755], [5.511, 8.999, 8.806], [3.722, 1.896, 13.55], [7.337, 3.072, 5.931], [9.196, 7.953, 7.477], [1.437, 8.235, 7.402], [10.584, 9.6, 12.83], [3.778, 2.482, 16.307], [0.863, 5.737, 19.09], [2.566, 0.375, 23.238], [0.814, 6.774, 23.662], [0.87, 8.333, 13.453], [2.57, 9.622, 21.654], [4.33, 0.491, 19.916], [6.067, 9.629, 21.65], [9.566, 0.376, 23.236], [6.067, 7.102, 21.851], [9.535, 9.724, 19.589], [6.066, 0.379, 23.234], [1.962, 0.406, 15.129], [7.91, 0.36, 19.147], [6.066, 1.852, 21.844], [9.578, 4.714, 15.74], [7.818, 8.216, 22.134], [7.817, 4.334, 23.607], [6.066, 5.628, 23.239], [0.818, 2.962, 22.136], [4.318, 4.333, 23.61], [0.577, 0.513, 19.542], [7.821, 7.068, 18.435], [0.776, 2.018, 18.232], [6.176, 5.881, 18.004], [8.33, 3.315, 15.784], [3.149, 5.418, 17.352], [2.818, 4.252, 14.655], [0.817, 4.332, 23.607], [9.567, 7.097, 21.841], [0.865, 8.501, 19.94], [7.82, 6.776, 23.661], [7.812, 8.44, 20.074], [7.818, 2.966, 22.133], [2.567, 7.094, 21.848], [3.016, 7.116, 14.418], [4.316, 8.214, 22.138], [9.509, 4.414, 19.53], [7.817, 9.584, 23.609], [0.815, 9.581, 23.604], [7.938, 5.743, 19.846], [2.567, 1.845, 21.846], [5.999, 2.94, 18.099], [4.348, 8.46, 19.8], [4.315, 6.774, 23.666], [6.124, 4.398, 19.497], [9.568, 1.848, 21.846], [9.471, 8.301, 18.096], [4.308, 3.247, 20.011], [2.568, 4.686, 19.558], [4.316, 2.965, 22.136], [4.503, 7.092, 18.164], [7.416, 10.257, 15.983], [2.553, 9.681, 19.463], [2.566, 5.625, 23.239], [6.066, 4.38, 21.652], [4.316, 1.525, 23.662], [4.318, 9.583, 23.611], [4.253, 1.87, 18.435], [7.816, 1.526, 23.659], [9.564, 9.625, 21.651], [7.794, 3.292, 20.072], [6.122, 9.899, 19.559], [9.568, 4.374, 21.65], [0.817, 1.523, 23.665], [0.809, 3.284, 20.014], [0.625, 7.237, 17.647], [10.107, 0.896, 16.863], [9.566, 5.628, 23.233], [4.252, 5.775, 19.705], [0.818, 8.211, 22.133], [2.569, 4.374, 21.654], [7.493, 7.64, 12.472], [5.894, 9.628, 16.409], [0.862, 3.603, 16.363], [2.592, 8.068, 17.904], [9.502, 2.957, 18.205], [6.343, 8.475, 18.097], [0.775, 8.891, 16.29], [4.572, 10.365, 15.255], [2.568, 0.563, 17.977], [9.931, -0.111, 14.11], [9.246, 5.758, 17.491], [2.956, 8.797, 15.627], [2.408, 3.501, 12.16], [7.789, 1.716, 17.159], [4.899, 8.132, 16.296], [1.378, 6.764, 14.13], [2.605, 4.021, 16.387], [0.696, 6.338, 15.743], [6.12, 3.866, 12.001], [10.776, -0.086, 15.624], [2.532, 3.157, 18.208], [5.519, 0.34, 17.715], [3.525, 1.236, 15.106]]}, "run_times": ["melt and quench of 2 cells with the learned potential PET-MAD, 64 runs (167 atoms): 2,322 to 6,673 s each on 4 vCPUs (AMD EPYC, Intel Xeon).", "r²SCAN relaxation, 127 runs (167 atoms): 107 to 737 s each on 16 vCPUs (AMD EPYC, Intel Xeon).", "HSE06 single point, 4 runs (167 atoms): 471 to 529 s each on 16 vCPUs (AMD EPYC)."]}